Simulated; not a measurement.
{"material": "amorphous Nb₅₅Ti₃₀Ta₁₅ oxide", "family": "optical oxide films and glasses", "design": {"base": "Nb", "second": "Ti", "second_percent": 30, "third": "Ta", "third_percent": 15, "fourth": null, "fourth_percent": 0}, "nominal_atomic_percent": {"Nb": 16.42, "O": 70.15, "Ta": 4.48, "Ti": 8.96}, "method": "One cell of this glass, which learned potentials quenched from the melt and DFT then relaxed. One cell's values scatter about the glass's. Springs kept the hot anions from pairing. So fast a quench leaves more disorder than a real glass has, and the composition may really crystallise or unmix. VASP then calculated the cells in r²SCAN+rVV10 at one k-point, without spin. A cell counts as relaxed if no force is over 0.15 eV/Å. A learned potential proposes how the ions follow a strain or a field, and directions in which it slides are pinned. That can leave one cell's modulus a fifth too high. The moduli are Voigt's averages, an upper bound. Neighbours are counted within 1.32 times the cation's usual distance to its three nearest anions, and their means are over the cations. The mean bond length averages each kind of bond's median. The formation energy is from the elements' crystals and molecules, whose runs had their own cutoff and k-meshes, with no correction. The electrons' responses are plain r²SCAN's. The spectrum is of independent electrons on a finer mesh, with the empty bands raised by HSE06's shift. Tauc's line is fitted where α is 30,000 to 200,000 per cm, and no gap is given where it ends well below the cells' lowest transitions. The index is at 633 nm, from ε∞ in a finite field, with that spectrum's dispersion.", "check_against_measurements": {"summary": "Against measurements on dense films and bulk glasses of oxides and oxynitrides, this method's mean error, and its root-mean-square error in a change, were: density 1% low and 5% (45 cases); Young's modulus 18% low and 21% (29 cases); index 1% high and 3% (34 cases); dielectric constant κ 3% low and 37% (76 cases); Tauc gap 13% low and 23% (31 cases, and 1 with no value). Over amorphous materials of all sorts, they were 1% high and 2% for 50 bond lengths, and 1% high and 13% for 53 coordination numbers. No formation energy or thermal conductivity was compared.", "properties": {"density": {"bar": "met", "least_change_taken_as_resolved": "12%"}, "Young's modulus": {"bar": "missed, with an error in a change of 21% (23% among films), against a bar of 11% and 64% for predicting no change", "least_change_taken_as_resolved": "26%"}, "refractive index": {"bar": "missed, with an error in a change of 4.1% among films, against a bar of 3.5% and 19% for predicting no change", "least_change_taken_as_resolved": "7%"}, "dielectric constant κ": {"bar": "missed, with an error in a change of 37% (45% among films), against a bar of 15% and 90% for predicting no change", "least_change_taken_as_resolved": "57%"}, "Tauc gap": {"bar": "missed, with an error in a change of 23%, against a bar of 9% and 39% for predicting no change", "least_change_taken_as_resolved": "26%"}, "mean bond length": {"bar": "missed, with an error in a change of 2.7% among films, against a bar of 2% and 22% for predicting no change", "least_change_taken_as_resolved": "4%"}, "mean coordination number": {"bar": "missed, with an error in a change of 13% (15% among films), against a bar of 10% and 69% for predicting no change", "least_change_taken_as_resolved": "17%"}}}, "atoms_in_the_cell": {"Nb": 17, "O": 73, "Ta": 5, "Ti": 9}, "density_g_per_cm3": 5.063, "youngs_modulus_gpa": 99.235, "mean_coordination": 5.871, "mean_bond_length_angstrom": 1.969, "formation_energy_ev_per_atom": -2.989, "static_dielectric_constant": 26.651, "refractive_index": 2.28, "tauc_gap_ev": 4.05, "bulk_modulus_gpa": 76.625, "shear_modulus_gpa": 38.638, "electronic_dielectric_constant": 4.915, "hse06_gap_between_levels_at_gamma_ev": 3.927, "failures": [], "structure_from_the_learned_potential": {"cubic_cell_side_angstrom": 11.016, "positions_angstrom": {"Nb": [[3.848, 10.374, 8.255], [4.374, 2.659, 4.033], [1.977, 2.081, 10.29], [1.537, 3.159, 5.786], [7.325, 0.977, 5.459], [10.39, 10.873, 3.012], [8.984, 10.267, 9.161], [0.986, 3.079, 2.416], [3.861, 5.392, 2.476], [0.3, 8.71, 0.067], [7.492, 9.048, 4.073], [5.832, 5.658, 8.793], [8.494, 4.988, 7.192], [10.156, 7.287, 2.819], [8.985, 4.225, 0.512], [10.021, 9.281, 6.146], [3.75, 8.506, 0.517]], "O": [[8.861, 8.783, 7.721], [10.053, 4.567, 9.951], [5.953, 8.746, 2.998], [10.251, 5.38, 7.419], [2.039, 4.606, 2.616], [0.013, 3.375, 4.217], [9.344, 8.228, 4.692], [3.73, 9.8, 1.907], [0.281, 7.912, 9.387], [8.544, 10.531, 3.285], [0.5, 8.076, 6.527], [1.56, 3.999, 10.307], [1.744, 4.933, 5.696], [0.168, 2.206, 9.351], [3.44, 7.2, 1.73], [3.714, 2.371, 9.855], [1.449, 5.73, 8.624], [3.349, 6.667, 4.215], [6.774, 8.148, 5.608], [10.466, 1.558, 2.386], [0.725, 7.63, 3.776], [6.1, 2.236, 4.537], [10.73, 3.936, 1.4], [5.716, 3.363, 8.255], [7.03, 9.703, 8.976], [6.256, 10.641, 4.481], [4.07, 1.092, 7.517], [8.196, 4.768, 5.325], [7.534, 4.626, 8.982], [2.236, 2.362, 4.064], [5.765, 8.547, 0.41], [5.389, 7.523, 8.442], [3.992, 4.923, 8.857], [10.552, 10.669, 7.645], [8.018, 2.879, 10.704], [10.999, 2.873, 6.944], [8.136, 10.272, 11.011], [8.181, 7.8, 2.501], [2.822, 6.999, 6.659], [1.636, 1.003, 6.208], [8.226, 5.882, 0.721], [5.226, 5.544, 6.707], [2.683, 9.45, 5.035], [8.264, 10.306, 5.838], [5.957, 0.222, 1.535], [1.857, 1.902, 1.138], [3.687, 4.98, 0.619], [6.845, 1.319, 7.146], [5.162, 9.677, 7.169], [9.823, 5.605, 3.408], [4.408, 10.113, 10.037], [1.965, 9.363, 0.226], [4.395, 3.209, 2.333], [4.538, 4.653, 4.209], [3.993, 0.634, 3.945], [8.695, 0.99, 8.896], [10.493, 9.359, 1.878], [5.768, 5.987, 2.229], [8.322, 3.62, 2.365], [1.957, 0.535, 9.035], [10.773, 10.537, 4.943], [10.484, 10.227, 10.329], [7.478, 6.582, 7.67], [10.898, 7.054, 1.079], [2.445, 9.201, 8.053], [1.385, 10.908, 3.072], [6.257, 1.147, 9.859], [8.75, 2.067, 4.835], [2.076, 3.147, 7.896], [6.007, 6.127, 10.551], [2.996, 7.298, 10.09], [8.58, 3.134, 7.497], [3.662, 3.301, 6.031]], "Ta": [[6.711, 8.443, 7.487], [7.34, 2.504, 8.876], [9.137, 3.765, 3.998], [0.319, 4.152, 8.622], [6.316, 10.568, 10.813]], "Ti": [[2.846, 5.461, 10.117], [2.256, 0.14, 4.542], [3.986, 2.821, 7.974], [2.107, 7.746, 5.029], [0.638, 1.092, 7.798], [5.092, 10.426, 2.902], [6.751, 6.998, 1.23], [1.564, 7.574, 8.027], [3.769, 5.455, 5.794]]}}, "structure_relaxed_by_dft": {"cubic_cell_side_angstrom": 11.022, "positions_angstrom": {"Nb": [[4.215, 10.004, 8.1], [4.392, 2.607, 4.062], [1.862, 2.067, 10.272], [1.531, 3.174, 5.771], [7.493, 0.884, 5.296], [10.423, 10.876, 3.073], [8.951, 10.332, 9.196], [0.978, 3.096, 2.405], [3.908, 5.339, 2.426], [0.233, 8.648, 0.073], [7.509, 8.949, 4.087], [5.667, 6.055, 8.786], [8.384, 5.111, 7.277], [10.223, 7.333, 2.91], [8.94, 4.413, 0.556], [10.126, 9.27, 6.23], [3.713, 8.497, 0.475]], "O": [[8.965, 8.763, 7.845], [10.018, 4.815, 10.039], [5.977, 8.619, 2.908], [10.141, 5.568, 7.423], [2.084, 4.597, 2.611], [0.033, 3.4, 4.206], [9.445, 8.277, 4.704], [3.676, 9.719, 1.894], [0.318, 7.854, 9.405], [8.576, 10.628, 3.577], [0.589, 8.164, 6.601], [1.45, 4.005, 10.26], [1.797, 4.943, 5.641], [0.025, 2.299, 9.325], [3.423, 7.118, 1.608], [3.608, 2.334, 9.825], [1.445, 5.646, 8.503], [3.409, 6.674, 4.176], [6.9, 7.846, 5.489], [10.5, 1.517, 2.388], [0.802, 7.662, 3.816], [6.1, 2.081, 4.635], [10.701, 3.955, 1.452], [5.667, 2.755, 7.962], [6.971, 9.966, 8.806], [6.28, 10.526, 4.373], [3.919, 0.756, 7.622], [8.149, 4.637, 5.458], [7.001, 4.596, 8.667], [2.263, 2.339, 4.046], [5.712, 8.592, 0.418], [5.361, 7.95, 8.33], [4.142, 4.808, 8.833], [10.405, 10.78, 7.641], [7.895, 3.232, 10.659], [10.939, 2.944, 6.84], [8.04, 10.041, 10.983], [8.24, 7.849, 2.557], [2.859, 6.981, 6.652], [1.603, 1.03, 6.193], [8.169, 6.065, 0.764], [5.231, 5.664, 6.696], [2.769, 9.456, 5.098], [8.061, 10.032, 6.004], [5.929, 0.171, 1.57], [1.812, 1.909, 1.124], [3.684, 4.909, 0.558], [7.44, 1.428, 7.018], [5.415, 9.74, 6.685], [9.828, 5.664, 3.545], [4.445, 10.113, 10.021], [1.921, 9.266, 0.18], [4.452, 3.172, 2.356], [4.551, 4.606, 4.21], [4.003, 0.578, 3.932], [8.715, 1.082, 9.183], [10.467, 9.368, 1.93], [5.778, 5.95, 2.224], [8.286, 3.753, 2.419], [1.66, 0.543, 9.116], [10.755, 10.578, 5.051], [10.429, 10.171, 10.365], [7.454, 6.765, 7.835], [10.869, 7.037, 1.136], [2.61, 9.155, 8.066], [1.369, 10.857, 3.176], [6.33, 1.252, 10.023], [8.836, 2.042, 4.693], [1.985, 3.088, 7.872], [5.964, 6.343, 10.542], [3.01, 7.168, 9.908], [8.948, 3.449, 8.079], [3.661, 3.206, 6.031]], "Ta": [[6.937, 8.631, 7.274], [7.33, 2.505, 8.863], [9.157, 3.835, 4.029], [0.102, 4.17, 8.606], [6.257, 10.588, 10.816]], "Ti": [[2.858, 5.292, 10.024], [2.295, 0.138, 4.619], [3.927, 2.575, 7.936], [2.201, 7.748, 5.049], [0.558, 1.169, 7.787], [5.079, 10.33, 2.902], [6.702, 7.152, 1.348], [1.678, 7.489, 8.154], [3.802, 5.438, 5.768]]}}, "run_times": ["melt and quench on the learned potential PET-MAD-S 1.6 (with VASP's single points, to correct its pressure), 6 runs (97 to 104 atoms): 7,455 to 9,335 s each on 4 vCPUs (AMD EPYC).", "r²SCAN+rVV10 relaxation in VASP, 6 runs (97 to 104 atoms): 465 to 3,120 s each on 16 vCPUs (AMD EPYC, Intel Xeon).", "r²SCAN response to a field in VASP, 4 runs (97 to 104 atoms): 2,469 to 3,696 s each on 16 vCPUs (AMD EPYC, Intel Xeon).", "r²SCAN+rVV10 force constants in VASP, 4 runs (97 to 104 atoms): 577 to 2,102 s each on 16 vCPUs (AMD EPYC, Intel Xeon).", "r²SCAN+rVV10 elastic constants in VASP, 6 runs (97 to 104 atoms): 1,095 to 2,555 s each on 16 vCPUs (AMD EPYC, Intel Xeon).", "HSE06 levels in VASP, 4 runs (97 to 104 atoms): 184 to 455 s each on 16 vCPUs (AMD EPYC, Intel Xeon).", "r²SCAN optical spectrum in VASP, 4 runs (97 to 104 atoms): 727 to 1,179 s each on 16 vCPUs (AMD EPYC, Intel Xeon)."]}